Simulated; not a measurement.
{"formula": "YRhF6", "space_group": "R-3", "property": "phonon spectrum", "method": {"name": "harmonic phonons by finite displacements in r²SCAN", "program": "The DFT code for the forces and phonopy 4.13 for the interpolation, with our own scripts for the force constants and sums", "known_error": "In our tests of r²SCAN on insulators without moments, the highest optical frequency at Γ, without any longitudinal shift, was typically 1.3% from the measured one (91 crystals) and the entropy at 298 K 1.2% (62), with nine in ten within about 6 and 4%, but one soft polar mode was 30% too low."}, "notes": ["The force constants are from frozen waves at 4 distinct wavevectors, on a superlattice that is at least 10 Å across.", "The LO–TO splitting is from Born charges and ε∞ found by perturbation theory with r²SCAN.", "The optical frequencies at Γ are without the shift of the longitudinal modes.", "The sums over the modes are given whether or not the crystal survives to each temperature, and leave out anharmonicity and thermal expansion.", "An instability between the calculated wavevectors could be missed, as could a weak one to a uniform strain.", "The Debye temperature is that of a Debye spectrum with the same mean frequency, and can lie far from the usual one, which rests on the sound waves.", "The dispersion's lines are in the reciprocal axes of the conventional cell, and run from Γ up to the wave that doubles the primitive cell. A point with * is interpolated, which is least sure for the lowest branches, and can make a real mode imaginary. At ζ = 0 the longitudinal modes have their shift for that direction.", "Wavevectors q are in the reciprocal axes of the conventional cell.", "The remaining notes are on the crystal's structure and ground state.", "In our tests on compounds of Rh, Ir, Pd, Pt or Au with oxygen or a halogen, the gap in r²SCAN was typically 30 to 50% narrower than HSE06's, which may itself be too wide."], "structure": {"cell": {"a": 5.273, "c": 14.603}, "sites": [["Y", "3a", 0, 0, 0], ["Rh", "3b", 0, 0, 0.5], ["F", "18f", 0.0213, 0.374, 0.2464]], "relaxed_in": "r²SCAN", "starting_structure": "a calculated one from the Alexandria database"}, "values": {"has_imaginary_modes": false, "highest_frequency_cm-1": 631, "optical_frequencies_at_gamma_cm-1": [119, 119, 167, 167, 169, 205, 205, 210, 229, 243, 255, 255, 328, 332, 332, 503, 503, 504, 541, 541, 608], "highest_longitudinal_frequency_at_gamma_cm-1": 631, "frequencies_at_zone_boundary_cm-1": {"q = (0, 1/2, 1)": [44, 54, 81, 110, 113, 151, 162, 162, 165, 213, 216, 230, 248, 249, 265, 329, 338, 356, 506, 508, 517, 541, 588, 599], "q = (1/2, 0, 1/2)": [60, 74, 80, 109, 112, 130, 130, 164, 195, 204, 228, 256, 258, 274, 295, 307, 318, 339, 520, 523, 530, 532, 603, 612], "q = (0, 0, 3/2)": [67, 67, 95, 109, 109, 138, 144, 144, 182, 222, 222, 240, 269, 269, 304, 317, 317, 324, 520, 520, 532, 532, 610, 627]}, "dispersion_cm-1": {"(ζ, 0, 0)": {"ζ = 0": [0, 0, 0, 119, 119, 167, 169, 187, 205, 210, 210, 229, 243, 255, 255, 328, 332, 349, 503, 504, 541, 541, 608, 615], "ζ = 3/8*": [51, 62, 76, 102, 112, 132, 152, 166, 190, 206, 230, 242, 250, 269, 286, 308, 337, 338, 512, 513, 530, 541, 604, 611], "ζ = 3/4*": [63, 70, 76, 107, 116, 127, 146, 171, 184, 210, 224, 241, 254, 268, 287, 318, 320, 345, 508, 518, 533, 534, 602, 617], "ζ = 9/8*": [59, 67, 79, 104, 115, 137, 151, 158, 189, 215, 220, 240, 260, 265, 281, 319, 329, 336, 510, 513, 532, 540, 608, 624], "ζ = 3/2": [44, 54, 81, 110, 113, 151, 162, 162, 165, 213, 216, 230, 248, 249, 265, 329, 338, 356, 506, 508, 517, 541, 588, 599]}, "(ζ, ζ, 0)": {"ζ = 0": [0, 0, 0, 119, 119, 167, 169, 187, 205, 210, 210, 229, 243, 255, 255, 328, 332, 349, 503, 504, 541, 541, 608, 615], "ζ = 1/6*": [40, 50, 63, 106, 112, 143, 163, 168, 189, 206, 229, 236, 248, 268, 282, 312, 332, 342, 506, 511, 536, 541, 607, 612], "ζ = 1/4*": [56, 65, 78, 106, 111, 123, 153, 165, 185, 213, 229, 236, 251, 275, 289, 300, 332, 345, 508, 518, 529, 536, 603, 609], "ζ = 1/3*": [63, 68, 74, 107, 115, 126, 148, 162, 181, 219, 227, 232, 251, 267, 275, 310, 341, 348, 509, 515, 524, 534, 599, 603], "ζ = 1/2": [44, 54, 81, 110, 113, 151, 162, 162, 165, 213, 216, 230, 248, 249, 265, 329, 338, 356, 506, 508, 517, 541, 588, 599]}, "(0, 0, ζ)": {"ζ = 0": [0, 0, 0, 119, 119, 167, 167, 190, 205, 205, 210, 229, 248, 255, 255, 332, 332, 346, 503, 503, 541, 541, 608, 631], "ζ = 3/8*": [28, 28, 35, 115, 115, 165, 165, 176, 207, 207, 210, 235, 254, 257, 257, 330, 330, 345, 504, 504, 541, 541, 608, 630], "ζ = 3/4*": [52, 52, 66, 108, 108, 155, 158, 158, 201, 213, 213, 239, 262, 262, 272, 325, 325, 340, 508, 508, 540, 540, 609, 629], "ζ = 9/8*": [64, 64, 88, 107, 107, 141, 149, 149, 189, 219, 219, 240, 266, 266, 292, 319, 319, 331, 515, 515, 536, 536, 610, 628], "ζ = 3/2": [67, 67, 95, 109, 109, 138, 144, 144, 182, 222, 222, 240, 269, 269, 304, 317, 317, 324, 520, 520, 532, 532, 610, 627]}}, "density_of_states": {"bin_width_cm-1": 40, "percent_of_modes": [1, 11, 9, 8, 9, 11, 13, 4, 10, 0, 0, 0, 9, 8, 2, 7]}, "mean_frequency_cm-1": 284, "mean_frequency_by_element_cm-1": {"Y": 188, "Rh": 261, "F": 303}, "debye_temperature_of_the_mean_frequency_K": 544, "widest_gap_cm-1": 147, "branch_groups": [{"branches": 18, "range_cm-1": [0, 356], "kinetic_energy_percent": {"F": 71, "Y": 16, "Rh": 13}}, {"branches": 4, "range_cm-1": [503, 544], "kinetic_energy_percent": {"F": 84, "Rh": 15}}, {"branches": 2, "range_cm-1": [588, 631], "kinetic_energy_percent": {"F": 92}}], "zero_point_energy_meV_per_atom": 52.8, "vibrational_free_energy_meV_per_atom": {"50 K": 52, "100 K": 50, "200 K": 37, "298 K": 15, "600 K": -90, "1000 K": -286}, "vibrational_entropy_J_per_K_mol_atoms": {"50 K": 2.4, "100 K": 7.5, "200 K": 17.3, "298 K": 25.0, "600 K": 40.7, "1000 K": 53.0}, "isochoric_heat_capacity_J_per_K_mol_atoms": {"50 K": 4.6, "100 K": 10.5, "200 K": 17.5, "298 K": 20.7, "600 K": 23.7, "1000 K": 24.5}, "isochoric_specific_heat_at_298_K_J_per_g_K": 0.543, "mean_on_site_force_constant_N_per_m": {"Y": 256, "Rh": 607, "F": 137}, "rms_displacement_along_one_axis_at_298_K_Å": {"Y": 0.096, "Rh": 0.084, "F": 0.131}, "rms_displacement_along_one_axis_at_0_K_Å": {"Y": 0.04, "Rh": 0.035, "F": 0.067}, "rms_displacement_by_axis_at_298_K_Å": {"Y": {"c": 0.088, "perpendicular to c": 0.099}, "Rh": {"c": 0.077, "perpendicular to c": 0.088}, "F": {"c": 0.132, "perpendicular to c": 0.131}}}, "ground_state": {"method": "r²SCAN", "program": "dft", "energy_above_hull_meV_per_atom": 67, "magnetic_order": "none"}, "notes_on_the_results": {"notes": ["The zone's boundary is listed only where a wave doubles the cell. The softest mode there has 36% of its kinetic energy on Rh, 35% on F and 29% on Y, and moves the atoms mostly perpendicular to c."]}, "run_times": {"this_property": ["r²SCAN single point, 43 runs: from 6 s (8 atoms, 128 k-points) to 30 s (16 atoms, 64 k-points) on 4 vCPUs (AMD EPYC), summing to 15 min.", "r²SCAN DFPT permittivity and Born charges with their ground state (8 atoms, 5×5×5 k-mesh, further k-points of its own for the field's response): 9 s on 16 vCPUs (AMD EPYC).", "phonopy, phonon spectrum and thermal properties from given force constants (8 atoms): 5 s on 4 vCPUs (AMD EPYC).", "phonopy, phonon density of states from given force constants (8 atoms): 3 s on 4 vCPUs (AMD EPYC).", "phonopy, phonon dispersion from given force constants (8 atoms): 2 s on 4 vCPUs (AMD EPYC).", "Together these used 65 vCPU-minutes."]}}